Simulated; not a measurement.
{"formula": "NaEuSiO4", "space_group": "Pnma", "property": "Bader charges", "method": {"name": "r²SCAN, with Bader's analysis of the density", "program": "our DFT code", "known_error": "In our tests on over 100 crystals, our DFT code's and VASP's mean charges of an element differed by 0.01 e in the median, and by about 0.3 e at most, in perchlorates, where our DFT code's match a calculation with all the electrons."}, "notes": ["A Bader charge is not an oxidation state: in a salt it's usually smaller, and in an alloy it also counts how the atoms share the space.", "Our own script averages the atoms' charges, and gives any maximum of the density on a bond between two like atoms of a non-metal or metalloid to those atoms.", "The remaining notes are on the crystal's structure and ground state.", "r²SCAN puts Eu's filled 4f levels too high, which narrows the gap of a compound of divalent Eu or closes it, and its volume can be 5% too small. It also binds trivalent Eu too weakly, by about 0.6 eV for each Eu atom beyond its usual error, in our test against measurement.", "Beside the open 4f shell of trivalent Ce, Eu or Yb, the gap in r²SCAN usually opens at the 4f levels, and was 4 to 8 times too narrow in our tests on five oxides.", "r²SCAN can choose the wrong magnetic order, or give one to a crystal that really has none."], "caution": "The crystal's structure or ground state is in some doubt; see the notes after the results.", "values": {"mean_charges_e": {"Na": 0.88, "Eu": 2.16, "Si": 3.3, "O": -1.58}, "mean_basin_volumes_Å3": {"Na": 8.3, "Eu": 16.0, "Si": 2.9, "O": 17.0}}, "structure": {"cell": {"a": 11.26, "b": 6.59, "c": 5.122}, "sites": [["Na", "4a", 0, 0, 0], ["Eu", "4c", 0.2193, 0.25, 0.4859], ["Si", "4c", 0.404, 0.25, 0.9319], ["O", "4c", 0.0396, 0.25, 0.6778], ["O", "4c", 0.3942, 0.25, 0.2468], ["O", "8d", 0.1662, 0.5559, 0.2961]], "relaxed_in": "r²SCAN", "starting_structure": "a guess, made by putting other elements into another crystal's structure, and relaxing or resizing it with learned potentials"}, "ground_state": {"method": "r²SCAN", "program": "our DFT code", "energy_above_hull_meV_per_atom": 0, "magnetic_order": "ferromagnetic"}, "notes_on_the_results": {"notes": ["The remaining notes are on the crystal's structure and ground state.", "Learned potentials relaxed some other structures of this formula and put them higher, and DFT didn't calculate them, so one may still be lower.", "Its Eu has a moment of about 6 μB, which marks it as trivalent, or nearly so. The real trivalent ion has no moment in its ground state, since its orbital moment, which is left out here, cancels its spin. r²SCAN also puts its one empty majority-spin 4f level at or just above the Fermi level, which closes any real gap or makes it far too narrow."]}, "run_times": {"this_property": ["Our DFT code, r²SCAN single point with Bader charges (28 atoms, 128 k-points, spin-polarised): 1.9 min on 16 vCPUs (Intel Xeon)."]}}